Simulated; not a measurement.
{"property": "binding energies and charge levels of a defect pair", "host": "bulk 2H-MoS₂", "formula": "MoS2", "space_group": "P6_3/mmc", "defect": "Ti on a site of Mo next to a vacancy of S", "symbol": "Ti_Mo–v_S", "method": "The defects' values and the gaps are calculated by DFT, and not measured. The main ones are the hybrid HSE06's, with r²SCAN's beside them where those were obtained. The program is the DFT code (and for some runs version 0.2.0), a plane-wave PAW code, at 420 eV, with one mean-value k-point in each supercell. In every functional the cell is held at the measured lattice, and the host's sites and the distances between them are r²SCAN's. At each charge r²SCAN relaxed many starts in the small cell (sites, bonds made or broken, spins and random moves), and the best of those in the main cell. HSE06 then relaxed the best few at the charges that might be stable, with further starts where a carrier might settle on one atom. Charged cells have Kumagai and Oba's correction (Phys. Rev. B 89, 195205), by our own code, with the static permittivity. Band edges are the perfect crystal's in the same functional, a hybrid's from a coarse mesh plus r²SCAN's change to a fine one, and they aren't shifted to the measured gap. As a check of the size, r²SCAN's lowest structures were relaxed again in the large cell. There is no spin–orbit coupling, dispersion term or vibrational energy. Each run's spin is collinear and fixed. Open shells with no net spin were tried only on dangling bonds in a covalent crystal, or where some moments had turned over by themselves. Holes on separate anions were mostly tried only with parallel spins, so their net spin is undecided.", "known_error": "Against 60 measured levels of pairs, most of them in Si and none a deep one in an oxide, this method's HSE06 missed by 0.09 eV on average and by at most 0.42, so close levels or spins may be in the wrong order, and 14 of the 60 came out metastable or at or beyond a band's edge. Against 18 measured binding energies HSE06 missed by 0.21 eV on average and by at most 0.74, nearly always binding too strongly. Other functionals' values weren't checked against measurements. Levels in wide-gap oxides and nitrides are probably less sure, since they move with the share of exact exchange. The large cell moved about 95% of r²SCAN's levels and bindings by 0.09 eV or less, though it tends to move a layered host's further. Searching 61 defects again, with three times the random moves, found a lower state in HSE06 for 5 of them, by 0.2 to 0.5 eV, and at 7 of 183 stable charges.", "definitions": "The two parts are nearest neighbours of their kinds of site, and an interstitial lies beside its partner or on an atom beside it. A binding energy is the separate parts' energy less the pair's, so it's positive where they attract. At a fixed charge the parts share it in the cheapest way that their counted states allow, which may leave a hole (h⁺) or an electron (e⁻) to the crystal. At a given Fermi level each has its own stable charge, and electrons come and go at that level. A neutral defect is the lowest of its neutral state and its charged ones with their carriers given to the crystal, at the band's edge or self-trapped. Each charge has the lowest sites, shape and spin that were found for it, so a level may join states on unlike sites. Levels are thermodynamic. Stable charges, structures and unlabelled values are HSE06's. A level at or just beyond an edge is of a localised state, and may lie inside the real gap, above all where HSE06's is too narrow. Another functional's values are for the same charges, from its own valence band, and may lie outside its own gap. They're left out where no such state was obtained in it, or its lowest isn't counted. A state isn't counted if a carrier has over 30% of its weight spread on the far half of the atoms, so shallow, hydrogen-like levels are missing, and such a donor or acceptor shows as charged across the gap. Nor is one in which the host breaks down at an extreme charge, by joining its anions with more holes than the parts bring or by further atoms leaving their sites, though most that have a milder charge's shape do count, as do most pairs with v_O at +2. Such states weren't searched in full. A state's energy is its cell's less the perfect cell's, with its electrons exchanged at the valence band's top and no reservoir for its atoms. Its nearest atoms are in Å from its middle. An atom's moment is the spin in its share of the cell, which can be a neighbour's dangling bond's. A small v is a vacancy.", "notes_with_values_in_HSE06_unless_they_name_another_method": ["Some of these results are doubtful; see the notes after them."], "band_gap_eV": {"HSE06": 1.44, "r2SCAN": 1.0}, "binding_energies": {"at_fixed_charge": [{"reaction": "Ti_Mo(0) + v_S(0) → Ti_Mo–v_S(0)", "binding_eV": {"HSE06": 0.41, "r2SCAN": 0.18, "r2SCAN_in_the_large_cell": 0.15}}, {"reaction": "Ti_Mo(-1) + v_S(0) → Ti_Mo–v_S(-1)", "binding_eV": {"HSE06": 0.39, "r2SCAN": 0.23, "r2SCAN_in_the_large_cell": 0.22}}, {"reaction": "Ti_Mo(-2) + v_S(0) → Ti_Mo–v_S(-2)", "binding_eV": {"HSE06": 0.27, "r2SCAN": 0.21, "r2SCAN_in_the_large_cell": 0.2}}], "by_fermi_level_in_HSE06": [{"fermi_level": "the valence band's top", "reaction": "Ti_Mo(0) + v_S(0) → Ti_Mo–v_S(0)", "binding_eV": {"HSE06": 0.41}}, {"fermi_level": "mid-gap", "reaction": "Ti_Mo(-2) + v_S(0) → Ti_Mo–v_S(-1) + e⁻", "binding_eV": {"HSE06": 0.28}}, {"fermi_level": "the conduction band's bottom", "reaction": "Ti_Mo(-2) + v_S(-2) → Ti_Mo–v_S(-2) + 2 e⁻", "binding_eV": {"HSE06": -0.41}}], "between_neutral_defects_in_HSE06": {"binding_eV": {"HSE06": 0.41}, "with_their_carriers_in_the_crystal": []}, "further_apart_in_r2SCAN": {"charge": -2, "about": "Some pairings beyond nearest neighbours, on the nearest pair's kinds of site, each relaxed once at its spin, with no search. A negative energy means that it's bound more strongly.", "pairings": [{"sites_apart_Å": 3.98, "energy_above_the_nearest_pair_eV": {"r2SCAN": 0.11}}, {"sites_apart_Å": 4.61, "energy_above_the_nearest_pair_eV": {"r2SCAN": 0.22}}, {"sites_apart_Å": 5.08, "energy_above_the_nearest_pair_eV": {"r2SCAN": 0.18}}, {"sites_apart_Å": 5.08, "energy_above_the_nearest_pair_eV": {"r2SCAN": 0.23}}, {"sites_apart_Å": 5.08, "energy_above_the_nearest_pair_eV": {"r2SCAN": 0.24}}]}}, "stable_charges_in_HSE06": [0, -1, -2], "charge_transition_levels": [{"transition": "(0/-1)", "above_valence_band_eV": {"HSE06": 0.19, "r2SCAN": 0.03, "r2SCAN_in_the_large_cell": 0.02}, "below_conduction_band_in_HSE06_eV": 1.24}, {"transition": "(-1/-2)", "above_valence_band_eV": {"HSE06": 0.73, "r2SCAN": 0.46, "r2SCAN_in_the_large_cell": 0.4}, "below_conduction_band_in_HSE06_eV": 0.71}], "parts_alone": {"Ti_Mo": {"stable_charges_in_HSE06": [0, -1, -2], "charge_transition_levels": [{"transition": "(0/-1)", "above_valence_band_eV": {"HSE06": 0.17, "r2SCAN": 0.08, "r2SCAN_in_the_large_cell": 0.09}, "below_conduction_band_in_HSE06_eV": 1.26}, {"transition": "(-1/-2)", "above_valence_band_eV": {"HSE06": 0.61, "r2SCAN": 0.44, "r2SCAN_in_the_large_cell": 0.39}, "below_conduction_band_in_HSE06_eV": 0.82}]}, "v_S": {"stable_charges_in_HSE06": [0, -1, -2], "charge_transition_levels": [{"transition": "(0/-1)", "above_valence_band_eV": {"HSE06": 0.78, "r2SCAN": 0.63, "r2SCAN_in_the_large_cell": 0.61}, "below_conduction_band_in_HSE06_eV": 0.66}, {"transition": "(-1/-2)", "above_valence_band_eV": {"HSE06": 1.41, "r2SCAN": 1.2, "r2SCAN_in_the_large_cell": 1.13}, "below_conduction_band_in_HSE06_eV": 0.02}]}}, "states": [{"method": "HSE06", "charge": 0, "stable_for_fermi_levels_eV": [0.0, 0.19], "net_spin_μB": 0, "structure": "One Ti lies on a 6-fold site of Mo, with 5 S at 2.29 to 2.36 Å. A 3-fold site of S is empty, 2.64 Å from the Ti.", "energy_eV": {"HSE06": 3363.608}, "of_which_Kumagai_Oba_correction_eV": 0, "nearest_atoms": ["Ti 0.00 -1.02 0.84", "S 0.00 0.98 1.96", "S 1.63 -1.80 2.32", "S -1.64 -1.80 2.32", "S -1.58 -1.71 -0.78", "S 1.58 -1.70 -0.78", "Mo 1.65 2.01 0.76", "Mo -1.65 2.01 0.76", "Mo 1.61 -3.58 0.72", "Mo -1.61 -3.58 0.73", "S 3.14 1.03 -0.81", "S -3.14 1.03 -0.81", "S 1.57 3.76 -0.83", "S -1.58 3.76 -0.83", "Mo -3.18 -0.78 0.76", "Mo 3.18 -0.78 0.75"], "next_state_found": {"method": "HSE06", "higher_by_eV": {"HSE06": 0.04}, "net_spin_μB": 2, "structure": "One Ti lies on a 6-fold site of Mo, with 5 S at 2.34 to 2.38 Å. A 3-fold site of S is empty, 2.51 Å from the Ti. Its largest moments, in μB, are 0.44 on Mo, 0.43 on Mo, 0.21 on Ti, 0.11 on S and 0.10 on Mo."}}, {"method": "HSE06", "charge": -1, "stable_for_fermi_levels_eV": [0.19, 0.73], "net_spin_μB": 1, "structure": "One Ti lies on a 6-fold site of Mo, with 5 S at 2.34 to 2.37 Å. A 3-fold site of S is empty, 2.52 Å from the Ti. Its largest moments, in μB, are 0.31 on Mo, 0.30 on Mo, 0.21 on Ti and 0.11 on S.", "energy_eV": {"HSE06": 3363.801}, "of_which_Kumagai_Oba_correction_eV": 0.279, "nearest_atoms": ["Ti 0.00 -0.96 -0.82", "S 0.00 0.94 -2.19", "S 1.60 -1.82 -2.31", "S -1.60 -1.82 -2.31", "S -1.57 -1.75 0.77", "S 1.56 -1.75 0.78", "Mo 1.59 1.91 -0.78", "Mo -1.59 1.91 -0.78", "S 3.11 0.97 0.79", "Mo 1.60 -3.63 -0.73", "S -3.11 0.96 0.79", "Mo -1.60 -3.63 -0.73", "S -1.56 3.67 0.80", "S 1.56 3.67 0.80", "Mo -3.17 -0.84 -0.75", "Mo 3.17 -0.84 -0.75"], "next_state_found": {"method": "HSE06", "higher_by_eV": {"HSE06": 0.42}, "net_spin_μB": 3, "structure": "One Ti lies on a 6-fold site of Mo, with 5 S at 2.33 to 2.38 Å. A 3-fold site of S is empty, 2.48 Å from the Ti. Its largest moments, in μB, are 1.00 on Mo, 0.98 on Mo and 0.24 on Ti."}}, {"method": "HSE06", "charge": -2, "stable_for_fermi_levels_eV": [0.73, 1.44], "net_spin_μB": 0, "structure": "One Ti lies on a 6-fold site of Mo, with 5 S at 2.36 to 2.38 Å. A 3-fold site of S is empty, 2.43 Å from the Ti.", "energy_eV": {"HSE06": 3364.532}, "of_which_Kumagai_Oba_correction_eV": 0.831, "nearest_atoms": ["Ti -0.79 0.46 -0.81", "S 0.77 -0.45 -2.33", "S -2.40 -0.44 -2.30", "S -0.81 2.30 -2.30", "S -2.33 -0.45 0.77", "S -0.78 2.24 0.77", "Mo 0.82 -2.24 -0.80", "Mo 2.35 0.41 -0.80", "S -0.75 -3.12 0.77", "S 2.33 2.21 0.77", "S 3.89 -0.48 0.78", "S 2.36 -3.13 0.78", "Mo -2.36 -2.29 -0.75", "Mo 0.80 3.19 -0.75", "Mo -2.39 3.22 -0.73", "Mo -3.98 0.46 -0.74"], "next_state_found": {"method": "HSE06", "higher_by_eV": {"HSE06": 0.27}, "net_spin_μB": 2, "structure": "One Ti lies on a 6-fold site of Mo, with 5 S at 2.34 to 2.37 Å. A 3-fold site of S is empty, 2.48 Å from the Ti. Its largest moments, in μB, are 0.94 on Mo, 0.94 on Mo, 0.16 on Ti, -0.10 on Mo and -0.10 on Mo."}}, {"method": "HSE06", "charge": -3, "stable_for_fermi_levels_eV": null, "net_spin_μB": 1, "structure": "One Ti lies on a 6-fold site of Mo, with 5 S at 2.36 to 2.39 Å. A 3-fold site of S is empty, 2.39 Å from the Ti. Its largest moments, in μB, are 0.60 on Mo and 0.59 on Mo.", "energy_eV": {"HSE06": 3366.378}, "of_which_Kumagai_Oba_correction_eV": 1.636}], "search": {"charges_tried": [-4, -3, -2, -1, 0, 1, 2], "r2SCAN_relaxations_in_the_small_cell": 258, "r2SCAN_relaxations_in_the_main_cell": 22, "HSE06_relaxations": 13}, "host_crystal": {"lattice": "measured (Physical Review B 65, 0921051, 2002), with the atoms relaxed in r²SCAN", "primitive_cell_Å": ["3.1690 0.0000 0.0000", "-1.5845 2.7444 0.0000", "0.0000 0.0000 12.3240"], "atoms_Å": ["Mo 0.0000 1.8296 3.0810", "Mo 1.5845 0.9148 9.2430", "S 0.0000 1.8296 7.6898", "S 1.5845 0.9148 4.6342", "S 1.5845 0.9148 1.5278", "S 0.0000 1.8296 10.7962"], "static_permittivity_in_r2SCAN_xx_yy_zz": [14.9, 14.9, 6.0], "supercells": {"small": {"atoms": 72, "nearest_image_Å": 11}, "main": {"atoms": 120, "nearest_image_Å": 12.7, "matrix": [[4, 0, 0], [0, -1, -1], [3, 5, 0]], "k_point": [0.23, 0.27, 0.25]}, "large": {"atoms": 240, "nearest_image_Å": 17.6}}}, "notes_on_the_results": {"notes_with_values_in_HSE06_unless_they_name_another_method": ["Ti_Mo–v_S(0) has another spin within 0.1 eV, so its spin is undecided."]}, "run_times": ["search of many r²SCAN relaxations, four at a time, in the small cell, 12 runs (71 to 72 atoms): 635 to 1,761 s each on 16 vCPUs (AMD EPYC).", "r²SCAN relaxation, in the main cell, 29 runs: 61 to 244 s each on 8 vCPUs (AMD EPYC, Intel Xeon).", "HSE06 band edges, in the primitive cell (6 atoms): 14 s on 32 vCPUs (AMD EPYC).", "r²SCAN band edges, in the primitive cell, 2 runs (6 atoms): 10 s each on 32 vCPUs (AMD EPYC).", "HSE06 relaxation, in the main cell, 14 runs: 6 to 22 s each on one H100.", "r²SCAN relaxation, in the large cell: 50 s on 32 vCPUs (AMD EPYC).", "r²SCAN relaxation, in the large cell, 4 runs: 6 to 8 s each on one H100."]}